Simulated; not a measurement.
{"formula": "BeO", "space_group": "P6_3mc", "property": "a first look at the phonon spectrum and its stability", "method": {"name": "harmonic phonons in a learned potential, starting from the crystal as relaxed in r²SCAN", "program": "the learned potential PET-MAD", "settings": {"potential": "PET-MAD"}, "run_in": "PET-MAD", "by_quantity": ["standard entropy: PET-MAD, harmonic, on a structure that the potential relaxed and DFT didn't, at 298 K", "heat capacity: PET-MAD, harmonic, at constant volume, on a structure that the potential relaxed and DFT didn't, at 298 K", "highest phonon at Γ without LO–TO splitting: PET-MAD, harmonic, on a structure that the potential relaxed and DFT didn't"], "in_general": "The potential, and not DFT, relaxes the crystal. Force constants come from moving each atom in a supercell. A potential has no electric fields or spins, so the LO–TO splitting is missing. In PET-MAD, 14 of 217 non-magnetic crystals known at room temperature have imaginary modes, and nine in ten of the stable ones' entropies lie within 8% of measured ones (CRC Handbook; Robie and Hemingway, 1995). The potential gives the forces, and no DFT is run. Our own scripts relax the crystal, and find the force constants and frequencies at the calculated wavevectors. phonopy interpolates, and the scripts sum over its modes."}, "notes": ["Harmonic phonons in the learned potential PET-MAD, which learned r²SCAN, from moving each atom in a supercell at least 10 Å across. The potential itself relaxed the crystal, to 6.85 Å³ per atom, and every value here is for that structure, which DFT didn't relax. The potential has no electric fields, so a polar insulator's LO–TO splitting is missing, and the top of its spectrum may be too low.", "Dispersion: every mode's frequency in cm⁻¹ along three lines from Γ, in the reciprocal axes of the conventional cell, up to the wave that doubles the primitive cell. A point with * is interpolated."], "values": {"has_no_imaginary_phonon_by_a_learned_potential": true, "lowest_optical_phonon_at_Γ_(negative_if_imaginary)_by_a_learned_potential_in_cm⁻¹": 332, "highest_phonon_at_Γ_without_the_LO_shift_by_a_learned_potential_in_cm⁻¹": 892, "lowest_phonon_among_the_waves_that_double_the_cell_(negative_if_imaginary)_by_a_learned_potential_in_cm⁻¹": 234, "most_imaginary_phonon_(negative_or_0_if_there_is_none)_by_a_learned_potential_in_cm⁻¹": 0, "top_of_the_phonon_spectrum_by_a_learned_potential_in_cm⁻¹": 1075, "mean_phonon_frequency_by_a_learned_potential_in_cm⁻¹": 625, "ratio_of_the_lowest_phonon_gap's_upper_edge_to_its_lower_(1_if_there_is_no_gap)_by_a_learned_potential": 1, "zero-point_energy_by_a_learned_potential_in_meV_per_atom": 116.3, "vibrational_entropy_at_298_K_by_a_learned_potential_in_J/(K·mol_of_atoms)": 6.8, "harmonic_heat_capacity_at_298_K_by_a_learned_potential_in_J/(K·mol_of_atoms)": 12.6}, "structure": {"cell": {"a": 2.69, "c": 4.37}, "sites": [["Be", "2b", "1/3", "2/3", 0], ["O", "2b", "1/3", "2/3", 0.3777]], "relaxed_in": "r²SCAN", "starting_structure": "a measured one from the Crystallography Open Database"}, "notes_on_the_results": {"notes": ["Stability: no mode is imaginary at the wavevectors that were calculated, and the interpolation finds none between them, though it can miss a weak instability to a uniform strain.", "At Γ the optical modes are at 332 (×2), 696 (×2), 705, 720, 738 (×2) and 892 cm⁻¹. The whole spectrum's top is 1075 cm⁻¹.", "On the zone's boundary, where a wave doubles the cell, the lowest mode at each point is 234 cm⁻¹ at A, 324 cm⁻¹ at M and 416 cm⁻¹ at L. The softest has 66% of its kinetic energy on O and 34% on Be, and moves the atoms mostly perpendicular to c.", "The spectrum has no gap wider than 6 cm⁻¹.", "The mean frequency is 625 cm⁻¹. By element it is 688 for Be and 563 for O. At 298 K the root-mean-square displacement along one axis, averaged over all directions, is 0.063 Å for Be and 0.056 Å for O.", "The zero-point energy is 116.3 meV per atom, and the vibrational free energy, with it, is 110 meV per atom at 298 K, 69 at 600 K and −33 at 1000 K. At 298 K the entropy is 6.8 and the heat capacity at constant volume 12.6 J/(K·mol of atoms), which is 51% of 3R. These leave out anharmonicity, thermal expansion and any part of the electrons or spins.", "Along (ζ, 0, 0), ζ = 0: 0 (×3), 332 (×2), 696 (×2), 705, 720, 738 (×2), 892; ζ = 1/8*: 120, 126, 215, 355, 406, 693, 701, 711, 718, 737, 867, 874; ζ = 1/4: 233, 244, 403, 423, 541, 689, 689, 696, 720, 736, 832, 1028; ζ = 3/8*: 302, 358, 485, 547, 637, 646, 683, 695, 700, 721, 823, 1015; ζ = 1/2: 324, 418, 500, 603, 620, 651, 681, 699, 707, 712, 877, 910.", "Along (ζ, ζ, 0), ζ = 0: as above; ζ = 1/6*: 281, 302, 424, 479, 568, 678, 692, 700, 720, 748, 822, 1019; ζ = 1/4: 410, 436, 528, 602, 603, 630, 693, 709, 712, 733, 802, 918; ζ = 1/3*: 514 (×2), 520, 580 (×2), 658, 697 (×2), 722, 728, 814 (×2); ζ = 1/2: 324, 418, 500, 603, 620, 651, 681, 699, 707, 712, 877, 910.", "Along (0, 0, ζ), ζ = 0: as above; ζ = 1/8*: 65 (×2), 134, 325 (×2), 684, 698 (×2), 737 (×2), 837, 925; ζ = 1/4: 127 (×2), 242, 306 (×2), 635, 703 (×2), 733 (×2), 944, 1024; ζ = 3/8*: 184 (×2), 275 (×2), 343, 568, 711 (×2), 727 (×2), 948, 1073; ζ = 1/2: 234 (×4), 461 (×2), 719 (×4), 1006 (×2)."]}, "run_times": {"this_calculation": ["The learned potential PET-MAD, relaxation, and finite-displacement phonons in a supercell (256 atoms, 24 displacements): 31 s on 4 vCPUs (AMD EPYC).", "phonopy, phonon spectrum and thermal properties from given force constants (4 atoms): 2 s on 4 vCPUs (AMD EPYC).", "phonopy, phonon dispersion from given force constants (4 atoms): 2 s on 4 vCPUs (AMD EPYC).", "Together these used 2.3 vCPU-minutes."]}}